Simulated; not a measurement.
{"formula": "LiCuO", "space_group": "I4/mmm", "property": "point defect", "of": {"defect": "Cu on Li's site"}, "method": {"name": "HSE06 supercell at one k-point, with the atoms held where r²SCAN left them after a search in PBEsol, and corrected for its size", "program": "VASP 6.6.1, with our DFT code for the band gap and the permittivities, and pydefect 0.10.1 for the correction", "known_error": "This sort of defect wasn't checked systematically, but donors' levels deeper than 0.1 eV were 0.3 eV from measured ones on average, and anion vacancies' 0.5 eV; it binds localised holes less deeply than our study in r²SCAN, by up to 2 eV in the widest gaps."}, "notes": ["Charges from +2 to −2 were calculated, in a supercell of 96 atoms whose images lie 11.4 Å apart. There, at one mean-value k-point, away from Γ, VASP relaxed 17 defect structures with PBEsol, and then, with r²SCAN, the best at each charge that the defect held. A relaxation stops, often at its first step in the second functional, once it is predicted to gain under 4 meV more in the first or 8 meV in the second, and that gain is counted. One that runs out of steps may have up to 50 meV left. The size correction (after Kumagai and Oba) uses a static permittivity of 6.4 to 8.6 by axis.", "VASP then ran HSE06 on four of the defect's structures and on the perfect cell, with the atoms held. Those are the states that were stable in r²SCAN or might become so, with any other spin that lay lowest in PBEsol but that neither of the two could hold, and the hybrid hasn't tested any other charge. The valence-band top is the perfect cell's highest level, moved by r²SCAN's step from its k-point to the true top, and the gap of 2.3 eV is HSE06's by our DFT code.", "Where Cu has a partly filled d or f shell, its levels are less sure, since its structures and spins come from semilocal functionals, and a hybrid too can misplace such a shell.", "An electron that might trap itself beside it wasn't sought. Only the nearest neighbours are listed, so longer bonds may be left out.", "The remaining notes are on the crystal's structure and ground state.", "r²SCAN puts Cu's and Ag's filled d levels too high, so such a compound's gap is typically 0.8 to 1.5 eV too narrow, and can close."], "structure": {"cell": {"a": 8.394, "c": 3.824}, "sites": [["Li", "8i", 0.3518, 0, 0], ["Cu", "8h", 0.3412, 0.3412, 0], ["O", "8j", 0.1904, 0.5, 0]], "relaxed_in": "r²SCAN", "starting_structure": "a measured one from the Crystallography Open Database"}, "values": {"host_band_gap_eV": 2.29, "stable_charges": [0], "transition_levels": []}, "ground_state": {"method": "r²SCAN", "program": "our DFT code", "energy_above_hull_meV_per_atom": 0, "magnetic_order": "none"}, "notes_on_the_results": {"notes": ["The defect is neutral at every Fermi level, with no level found in the gap. No positive state was found to be stable in the gap (though the crossing (+1/0) lies only 0.05 eV inside the valence band). No negative state was found to be stable in the gap (though the crossing (0/−1) lies only 0.29 eV inside the conduction band).", "Counting from the valence-band top, the study from r²SCAN's energies, in the same gap, has (+1/0) at 0.02 eV; (0/−1) at 2.28 eV. That study's energy at a charge of +1 isn't plain r²SCAN's, whose self-interaction tends to spread a carrier. The trapped hole's energy is taken from its orbital, as calculated in the same structure without that carrier.", "At a charge of 0, it has 2 O at 1.92 Å, where Li had 4 O at 1.94 to 2.03 Å (of which 2 O are now 2.42 Å away), and lies 0.5 Å off the site."]}, "run_times": {"this_property": ["Our DFT code, r²SCAN single point (12 atoms, 81 k-points): 9 s on 4 vCPUs (AMD EPYC).", "Our DFT code, HSE06 single point with band energies (12 atoms, 192 k-points, bands at 2 k-points): 51 s on 16 vCPUs (AMD EPYC).", "Our DFT code, r²SCAN single point with band energies (12 atoms, 192 k-points, bands at 4 k-points): 8 s on 4 vCPUs (AMD EPYC).", "Our DFT code, r²SCAN DFPT Γ-point phonons, permittivity and Born charges with their ground state (12 atoms, 160 k-points, further k-points of its own for the field's response): 24 s on 16 vCPUs (AMD EPYC).", "pydefect, finite-size charge corrections, 20 runs: 2 to 5 s each on 4 vCPUs (AMD EPYC), summing to 58 s.", "Its runs, timed or not, include those on the perfect crystal, and the semilocal search for the defect's structures."]}}